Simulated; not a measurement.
{"formula": "BaSr2MgSi2O8", "space_group": "P-3m1", "property": "self-trapping of a carrier as a small polaron", "of": {"carrier": "electron"}, "method": {"name": "r²SCAN supercell at one k-point, searched from several distortions in PBEsol, with the carrier's self-interaction avoided by taking its energy from an orbital of the distorted, neutral cell and its forces from a run with a twentieth of it, and corrected for the cell's size", "program": "VASP 6.6.1, with our DFT code for the permittivities, and pydefect 0.10.1 for the correction", "known_error": "In 34 cases in oxides and halides, of which only three were free holes, it agreed with measurement on whether a carrier traps itself."}, "notes": ["The supercell has 84 atoms, and its images lie 9.5 Å apart. In that cell, at one mean-value k-point, away from Γ, VASP relaxed three starting distortions with PBEsol, and then with r²SCAN the lowest that stayed localised. In r²SCAN, at that k-point, the undistorted cell's lowest empty orbital is 44% on O, 29% on Ba, 18% on Sr and 6% on Si, counting only what lies within spheres about the atoms, which would miss much of it if it is s-like. The electron's level is the energy of the lowest empty orbital of the distorted, neutral cell.", "The remaining notes are on the crystal's structure and ground state.", "The gap in r²SCAN is typically 20 to 30% too narrow, by our tests."], "caution": "Some of these results are doubtful; see the notes after them.", "values": {"trapping_energy_eV": null}, "structure": {"cell": {"a": 5.495, "c": 7.02}, "sites": [["Ba", "1a", 0, 0, 0], ["Sr", "2d", "1/3", "2/3", 0.3381], ["Mg", "1b", 0, 0, 0.5], ["Si", "2d", "1/3", "2/3", 0.7706], ["O", "2d", "1/3", "2/3", 0.9988], ["O", "6i", 0.1751, 0.8249, 0.6771]], "relaxed_in": "r²SCAN", "starting_structure": "a calculated one from the Materials Project"}, "ground_state": {"method": "r²SCAN", "program": "our DFT code", "energy_above_hull_meV_per_atom": 0, "magnetic_order": "none"}, "notes_on_the_results": {"notes": ["The numbers below aren't settled, and the electron may not be trapped at all, since it is spread over many atoms, and bound only by the correction for the cell's size.", "The electron traps itself, and gains 0.27 eV over a free one at the conduction-band bottom. Its level lies 2.71 eV below that edge, and the distortion costs 2.44 eV of that. But little of this electron lies on any one atom. Beside defects, such electrons came out up to 1 eV deeper than in HSE06, so it may really be free.", "19% of its orbital is on one Si, with 47% in all on three O and 11% on one Sr nearby. The Si's 4 bonds to O, of 1.60 to 1.64 Å, lengthen by between 0.05 and 0.11 Å. The Si moves 0.29 Å relative to those neighbours.", "These energies already include pydefect's correction for the cell's small size, mostly for the ions' polarisation beyond it. It lowers the electron's energy by 0.46 eV and deepens its level by 0.94 eV, but those parts depend on the supercell, and only the totals belong to the crystal. The correction uses a high-frequency permittivity of 3.1 to 3.2 by axis, and a static permittivity of 9.8 to 18.4 by axis.", "Starting from a distortion around Ba didn't leave the electron there in PBEsol. The conduction-band bottom hardly lies on Si, so a better functional would move it and the trapped level differently, and the energy is less certain than usual.", "Hopping barrier: not settled, since at a hop's midpoint the carrier spreads too far for this cell to show whether it is still bound."]}, "run_times": {"this_property": ["Our DFT code, r²SCAN single point (14 atoms, 72 k-points): 6 s on 4 vCPUs (AMD EPYC).", "Our DFT code, r²SCAN DFPT Γ-point phonons, permittivity and Born charges with their ground state (14 atoms, 72 k-points, further k-points of its own for the field's response): 21 s on 16 vCPUs (AMD EPYC).", "pydefect, finite-size charge corrections, 5 runs: 2 to 5 s each on 4 vCPUs, summing to 16 s."]}}